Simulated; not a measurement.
{"formula": "ZnNi2O4", "space_group": "I4_1/a", "property": "refractive index and optical absorption", "method": {"name": "r²SCAN+U by independent particles, moved to HSE06's gap, without excitons, local fields, phonons or spin–orbit coupling", "program": "dft", "known_error": "We have no test on magnets, and in our tests on 54 other crystals with direct gaps over 1.2 eV, it missed the refractive index measured below the gap by 3% on average."}, "notes": ["HSE06 can hold up moments and open a false gap in a compound that is really a metal, as many with one d electron or a mixed valence are.", "The onsets share the error of HSE06's gap. In our tests on 44 magnetic insulators of 3d metals, HSE06 missed the measured gap, mostly an edge of absorption, by 0.7 eV on average, and was usually too wide.", "Coordinates of k are in the reciprocal axes of the conventional cell.", "The remaining notes are on the crystal's structure and ground state.", "In our tests on oxides, the gap in r²SCAN with a U missed measured ones by 0.5 eV on average, and was about as often too wide as too narrow.", "r²SCAN+U can choose the wrong magnetic order, or give one to a crystal that really has none."], "caution": "Some of these results are doubtful; see the notes after them.", "values": {"refractive_index_at_long_wavelengths": 2.69, "electronic_permittivity": 7.22, "refractive_index_at_589_nm": 3.57, "refractive_index_at_589_nm_by_polarisation": {"across c": 3.7, "along c": 3.31}, "birefringence_at_long_wavelengths": 0.061, "birefringence_at_589_nm": 0.386, "abbe_number": null, "onset_of_direct_absorption_at_1_per_μm_eV": 2.14, "onset_above_band_gap_eV": 0.42, "onset_of_direct_absorption_at_10_per_μm_eV": 2.2, "direct_absorption_at_589_nm_per_μm": 0, "efficiency_of_an_ideal_solar_cell_0.5_μm_thick_by_direct_absorption_percent": 15.2}, "structure": {"origin_choice": 2, "cell": {"a": 5.861, "c": 8.013}, "sites": [["Zn", "4a", 0, 0.25, 0.125], ["Ni", "8d", 0, 0, 0.5], ["O", "16f", 0.0225, 0.0224, 0.7356]], "relaxed_in": "r²SCAN+U (U = 2.4 eV on Ni)", "starting_structure": "a calculated one from the Materials Project"}, "ground_state": {"method": "r²SCAN+U", "program": "dft", "energy_above_hull_meV_per_atom": 0, "magnetic_order": "ferromagnetic"}, "notes_on_the_results": {"notes": ["Every transition is moved up by 1.55 eV, which makes the least direct gap 2.14 eV, as in HSE06. The band gap in HSE06 is 1.72 eV, and without phonons nothing is absorbed between the two.", "The transition across r²SCAN+U's least direct gap, at a point near k = (0.28, 0.71, 0), is weak: its Kane energy 2|p|²/m is 0.32 eV, as a mean over polarisations (0.48 across c and 0.00 along c). The first transition at that point whose mean Kane energy is 1 eV or more lies 2.82 eV higher. But absorption is strong just above that gap, so the transition across the least direct gap doesn't describe the edge.", "The polarisations' onsets lie close together: their spread, from where one reaches 1 per μm to where all do, is 0.07 eV.", "Up to 9 eV, the mean ε₂, smoothed by 0.1 eV, has peaks of 9.6 at 2.7 eV, 5.7 at 3.5 eV, 6.7 at 4.1 eV and 6.9 at 5.7 eV.", "The mean index rises by 0.4741 from 656 to 486 nm, for an Abbe number of 5.5, which doesn't count, since the crystal absorbs at or near those wavelengths.", "Sunlight (AM1.5G) offers 22.0 mA/cm² above the band gap of 1.72 eV, of which a film 500 nm thick on a mirror, with no reflection at its front, absorbs 11.8 by direct transitions. With only the radiative loss of a perfect absorber with that gap, a film's efficiency would be 15.2%. With so indirect a gap a real film also absorbs with a phonon's help, as silicon does, and could be far more efficient. That is as uncertain as the absorption near the edge.", "The shift exceeds the gap that it corrects, so the strength of the absorption near the edge is uncertain. Where that absorption is strong, the index is uncertain too, even at long wavelengths. In a magnet one shift for all transitions is crude, and those within an ion's own shell, which colour many such crystals, are missing.", "The remaining notes are on the crystal's structure and ground state.", "The crystal's relaxation began in space group P-1 with 14 atoms in the primitive cell, and ended within 0.03 Å of the higher symmetry of space group I4_1/a."]}, "run_times": {"this_property": ["HSE06 single point with band energies (14 atoms, 48 k-points, bands at 9 k-points, spin-polarised): 43 s on 16 vCPUs (AMD EPYC).", "r²SCAN+U single point with independent-particle optics (14 atoms, 7×7×7 k-mesh, 129 bands, k·p interpolation between the k-points, spin-polarised): 93 s on 16 vCPUs (AMD EPYC).", "r²SCAN+U single point with independent-particle optics (14 atoms, 7×7×7 k-mesh, 1 k-point for the optics, 38 empty bands, spin-polarised): 92 s on 16 vCPUs (Intel Xeon).", "Together these used 61 vCPU-minutes."]}}